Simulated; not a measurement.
{"formula": "Na5Eu4Si4O16F", "space_group": "I-4", "property": "lattice thermal conductivity", "of": {"temperature_K": 300}, "method": {"name": "the phonons' Boltzmann equation with three-phonon, four-phonon and isotope scattering but none by spins, and wave-like tunnelling between branches, on forces from r²SCAN", "program": "The DFT code, and phono3py 4.13, with our own scripts for the force constants, the four-phonon rates and the isotopes' scattering", "known_error": "In our test of r²SCAN near 300 K on 7 crystals with such strongly damped phonons, it was typically a factor of 1.4 from the measured value, and mostly too low. None of those was a metal or a magnet, or held hydrogen. Our first tests had four-phonon rates from the quartic constants alone. With this record's method, on r²SCAN's or r²SCAN+rVV10's forces from the DFT code, 68 crystals' conductivities near 300 K lay a median of 12% above their measured values, and missed them by a factor of 1.3 on average. Most of those have no molecular ion."}, "notes": ["The crystal is taken as perfectly ordered, and any mixing of its elements on one kind of site, as in a solid solution, would usually lower the conductivity, and greatly if their masses differ widely.", "The conductivity is a mean over directions, for the perfect lattice as it is at 0 K, whether or not that survives to this temperature.", "The force constants were fitted to the forces in 70 randomly displaced supercells, with Born charges found by perturbation theory with PBEsol+U, on the crystal as relaxed in that, with a U of 8.8 eV on Eu.", "The forces are those of the ferromagnetic state that was calculated, at 0 K. Heat that the spins carry is left out, and so is their scattering of phonons. That scattering would lower the lattice's part, above all where the spins are disordered. In our test at 300 K, MnF₂, MnO and MnTe, and NiO and Fe₂O₃ with a U, came out at 0.7 to 1.4 times their measured conductivities, but Cr₂O₃ at 3.4 times.", "The strongest bonds set the cubic forces' share, which says little of a loosely held atom.", "The carriers' medians are weighted by the heat that each mode carries, and that of the free path needn't be the product of the other two. These medians follow whichever modes still carry the heat, so more scattering can raise them.", "Branches are counted from the lowest at each wavevector.", "The phonons' mesh has 162 wavevectors, and a listed mode's share of the heat is that of all its equivalent wavevectors together. The modes nearest Γ also stand for the longer waves that the mesh misses, so their shares, and those of the lowest frequencies, depend on the mesh. The four-phonon rates are sampled at random, so the lifetime and share of a mode that is scattered mostly that way can be far off.", "Tunnelling between branches is in the conductivity, and is left out of the shares of the heat and of the medians.", "An element's sites are numbered in the order in which the structure lists them.", "The heat capacity and the diffusivity too are the vibrations' alone.", "Wavevectors q are in the reciprocal axes of the conventional cell.", "The remaining notes are on the crystal's structure and ground state.", "r²SCAN puts Eu's filled 4f levels too high, which narrows the gap of a compound of divalent Eu or closes it, and its volume can be 5% too small. It also binds trivalent Eu too weakly, by about 0.6 eV for each Eu atom beyond its usual error, in our test against measurement.", "Beside the open 4f shell of trivalent Ce, Eu or Yb, the gap in r²SCAN usually opens at the 4f levels, and was 4 to 8 times too narrow in our tests on five oxides.", "r²SCAN can choose the wrong magnetic order, or give one to a crystal that really has none."], "caution": "Some of these results are doubtful; see the notes after them.", "values": {"conductivity_W_per_m_K": 1.0, "conductivity_by_axis_W_per_m_K": {"a": 0.96, "b": 0.96, "c": 1.1}, "isotopically_pure_conductivity_W_per_m_K": 1.0, "conductivity_in_100_nm_grains_W_per_m_K": 0.97, "conductivity_by_axis_within_one_100_nm_grain_W_per_m_K": {"a": 0.92, "b": 0.92, "c": 1.1}, "frequency_below_which_heat_is_carried_in_100_nm_grains_cm-1": {"50%": 52, "90%": 297}, "percent_of_heat_by_the_lowest_three_branches_in_100_nm_grains": 60, "lattice_thermal_diffusivity_mm2_per_s": 0.41, "isochoric_heat_capacity_MJ_per_m3_K": 2.48, "heat_carriers": {"median_free_path_nm": null, "median_speed_km_per_s": 2.5, "median_lifetime_ps": null, "percent_of_heat_capacity_that_carries_half_the_heat": null}, "frequency_below_which_heat_is_carried_cm-1": {"50%": 48, "90%": 287}, "percent_of_heat_by_frequency_cm-1": {"0 to 50": 51, "50 to 100": 17, "100 to 150": 7, "150 to 200": 6, "200 to 250": 6, "250 to 300": 5, "300 to 350": 3, "350 to 400": 1, "400 to 450": 1, "over 450": 5}, "percent_of_heat_by_branch": {"1": 23, "2": 33, "3": 7, "4": 1, "5": 1, "6": 1, "7 to 90": 33}, "modes_that_carry_the_most_heat": [{"branch": 2, "at": "q = (1/3, 0, 0)", "equivalent_wavevectors": 4, "frequency_cm-1": 30, "speed_km_per_s": 2.9, "lifetime_ps": null, "percent_of_heat": null}, {"branch": 2, "at": "q = (1/3, 0, 1/9)", "equivalent_wavevectors": 8, "frequency_cm-1": 37, "speed_km_per_s": 2.9, "lifetime_ps": null, "percent_of_heat": null}, {"branch": 1, "at": "q = (1/3, 0, 1/9)", "equivalent_wavevectors": 8, "frequency_cm-1": 33, "speed_km_per_s": 2.6, "lifetime_ps": null, "percent_of_heat": null}, {"branch": 3, "at": "q = (1/3, 0, 0)", "equivalent_wavevectors": 4, "frequency_cm-1": 52, "speed_km_per_s": 5.0, "lifetime_ps": null, "percent_of_heat": null}, {"branch": 2, "at": "q = (0, 0, 1/9)", "equivalent_wavevectors": 2, "frequency_cm-1": 22, "speed_km_per_s": 3.2, "lifetime_ps": null, "percent_of_heat": null}, {"branch": 1, "at": "q = (0, 0, 1/9)", "equivalent_wavevectors": 2, "frequency_cm-1": 22, "speed_km_per_s": 3.2, "lifetime_ps": null, "percent_of_heat": null}, {"branch": 1, "at": "q = (1/3, 0, 0)", "equivalent_wavevectors": 4, "frequency_cm-1": 26, "speed_km_per_s": 2.7, "lifetime_ps": null, "percent_of_heat": null}, {"branch": 2, "at": "q = (1/3, 1/3, 1/9)", "equivalent_wavevectors": 8, "frequency_cm-1": 46, "speed_km_per_s": 2.6, "lifetime_ps": null, "percent_of_heat": null}], "heat_capacity_weighted_anharmonic_linewidth_percent_of_frequency": 5.4, "that_linewidth_without_four_phonon_scattering_percent": 3.4, "cubic_forces_at_classical_thermal_displacements_percent_of_harmonic": 15, "four_phonon_percent_of_heat_carrying_phonons_scattering": 21, "tunnelling_percent_of_conductivity": 51}, "structure": {"cell": {"a": 11.755, "c": 5.463}, "sites": [["Na", "2a", 0, 0, 0], ["Na", "8g", 0.0883, 0.3932, 0.4879], ["Eu", "8g", 0.1166, 0.817, 0.4741], ["Si", "8g", 0.1019, 0.2483, 0.9887], ["O", "8g", 0.0325, 0.2083, 0.7458], ["O", "8g", 0.0491, 0.1889, 0.2312], ["O", "8g", 0.1066, 0.3863, 0.0168], ["O", "8g", 0.2045, 0.7677, 0.0659], ["F", "2b", 0, 0, 0.5]], "relaxed_in": "r²SCAN", "starting_structure": "a calculated one from the Materials Project"}, "ground_state": {"method": "r²SCAN", "program": "dft", "energy_above_hull_meV_per_atom": 0, "magnetic_order": "ferromagnetic", "kind_of_order_is_decided_in_this_method": false}, "notes_on_the_results": {"notes": ["The isotopes' scattering is by Tamura's formula, with each atom's density of modes from our own sum over 11,111 wavevectors, in place of phono3py's widths.", "The four-phonon rates are our own sum of the golden rule. Beside the quartic constants, their amplitude has the cubic ones in second order, which cancel much of the quartic term where stiff bonds swing. Here four-phonon scattering still gives much of the mean linewidth. Small errors in the fitted constants can spoil that cancellation, so the linewidth may be too high, and the conductivity too low.", "Resonances, which the three-phonon rates already count, are subtracted from the four-phonon ones, and a rate that then falls below zero is set to zero.", "The conductivity along a and b may not be converged, since the mesh of phonons has no more wavevectors along a and b than the coarser one that checks it.", "In a piezoelectric crystal single modes' lifetimes are sensitive to the dynamical quadrupoles, which are left out. So the listed modes have no lifetimes or shares of the heat, and only the speed is given for the carriers.", "The conductivity would be 27% higher without four-phonon scattering, and unchanged in the relaxation-time approximation.", "Our own correction for the longest sound waves, which phono3py's mesh samples poorly, gives 9% of the conductivity.", "The grains' walls are taken to scatter every phonon. The conductivity in grains includes 0.52 W/(m K) of tunnelling, which was calculated again with the walls' scattering added to the modes' widths. The values by axis within one grain include tunnelling.", "Tunnelling isn't calculated again for the mean values without four-phonon scattering and with one isotope of each element, but is held at 0.52 W/(m K).", "By the fitted force constants, the lowest optical mode at Γ is 66 cm⁻¹, moving the atoms mostly along c, with 76% of its kinetic energy on Na (72% on Na1); and the lowest mode of the waves that double the cell, at q = (1/2, 1/2, 0), is 47 cm⁻¹, moving the atoms mostly perpendicular to c, with 56% of its kinetic energy on Eu and 26% on O (10% on O1). A mode can be low because its atoms are heavy, so these shares needn't show which atom is held most loosely.", "At 300 K its phonons are strongly damped. Heat then also shifts their frequencies, which is left out, and can change the value by a third or more.", "A separate calculation of its harmonic spectrum, by frozen waves, found no imaginary mode at its own wavevectors.", "The remaining notes are on the crystal's structure and ground state.", "Its Eu has a moment of about 6 μB, which marks it as trivalent, or nearly so. The real trivalent ion has no moment in its ground state, since its orbital moment, which is left out here, cancels its spin. r²SCAN also puts its one empty majority-spin 4f level at or just above the Fermi level, which closes any real gap or makes it far too narrow.", "The magnetic order is undecided, since the lowest states are too close to rank with confidence.", "The gap depends on the order: in r²SCAN and on the same k-points, another state, with opposed spins and no net moment, has a gap that is 0.09 eV wider."]}, "run_times": {"this_property": ["Drawing of randomly displaced supercells: 3 s on 4 vCPUs (Intel Xeon).", "r²SCAN single point, 74 runs (spin-polarised): from 42 s (90 atoms, 4 k-points) to 12 min (150 atoms, 2×2×2 k-mesh) on 16 vCPUs, summing to 2.8 h.", "PBEsol+U single point, 2 runs (30 atoms, 24 k-points, spin-polarised): 61 to 84 s each on 4 vCPUs (Intel Xeon).", "PBEsol+U single point (30 atoms, 160 k-points, spin-polarised): 73 s on 16 vCPUs (Intel Xeon).", "PBEsol+U search for the lowest filling of the orbitals (30 atoms, 3×3×3 k-mesh, spin-polarised, light settings): 3.0 min on 16 vCPUs (Intel Xeon).", "PBEsol+U relaxation (30 atoms, 24 k-points, spin-polarised, 6 steps): 31 s on 16 vCPUs (Intel Xeon).", "PBEsol+U single point with band energies, 2 runs (30 atoms, 160 k-points, spin-polarised): 59 s (bands at 37 k-points) and 68 s (bands at 10 k-points) on 16 vCPUs (Intel Xeon).", "PBEsol+U DFPT permittivity and Born charges with their ground state (30 atoms, 45 k-points, spin-polarised): 23 min on 16 vCPUs (Intel Xeon).", "phono3py and our own script, phonon Boltzmann transport with three-phonon scattering and randomly sampled four-phonon processes, after a fit of force constants to given forces (30 atoms, 162 three-phonon q-points): 9.8 min on 16 vCPUs (AMD EPYC).", "Together these used 56 vCPU-hours."]}}